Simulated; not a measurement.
{"formula": "DyScO2Se", "space_group": "P2_1/m", "property": "effective masses", "method": {"name": "r²SCAN without spin–orbit coupling or phonons, as the bare bands' conductivity masses, averaged over each edge's carriers at 300 K", "program": "Our DFT code and BoltzTraP2 26.3.1", "known_error": "We have no test with 4f electrons in the core, and in our tests against HSE06 with spin–orbit coupling, r²SCAN's mean masses were 8% off for the electrons of 12 semiconductors and 13% off for the holes of nine, which were mostly too light."}, "notes": ["A carrier's mass is the harmonic mean over directions.", "The distance to the next band is the least at one k-point, among the states within 0.1 eV of the edge.", "Real 4f levels, which are left out, can lie within the gap, and then take the place of a band edge.", "Coordinates of k are in the reciprocal axes of the conventional cell.", "The remaining notes are on the crystal's structure and ground state.", "Dy is calculated as trivalent, with its 4f electrons held in the core, so their moment and levels are left out. Its PAW file is pslibrary's, regenerated with an added f projector that was set by agreement with VASP.", "The gap in r²SCAN is usually too narrow, but the 4f levels that are left out, above all Pr's and Tb's, can really lie inside a wide gap, and make the real one narrower still."], "structure": {"cell": {"a": 6.366, "b": 3.928, "c": 7.31, "beta": 110.51}, "sites": [["Dy", "2e", 0.1878, 0.25, 0.4335], ["Sc", "2e", 0.1572, 0.25, 0.9264], ["O", "2e", 0.9706, 0.25, 0.1049], ["O", "2e", 0.9863, 0.25, 0.6329], ["Se", "2e", 0.5339, 0.25, 0.2549]], "relaxed_in": "r²SCAN", "starting_structure": "a calculated one from the Alexandria database"}, "values": {"electron_mass_mₑ": 0.79, "electron_masses_by_direction_mₑ": {"at 10° from c": 0.59, "at 10° from the normal to the bc plane": 0.93, "along b": 0.96}, "electron_density_of_states_mass_mₑ": 1.3, "effective_density_of_conduction_states_at_300_K_per_cm3": 3.6e+19, "conduction_bottom_at": "near k = (0.5, 0.45, −0.5)", "distance_to_the_next_conduction_band_eV": 0.0, "hole_mass_mₑ": 0.77, "hole_masses_by_direction_mₑ": {"along b": 0.31, "at 8° from [101]": 1.9, "at 17° from [10−1]": 13}, "hole_density_of_states_mass_mₑ": 2.1, "effective_density_of_valence_states_at_300_K_per_cm3": 7.5e+19, "valence_top_at": "Γ", "distance_to_the_next_valence_band_eV": 0.28}, "ground_state": {"method": "r²SCAN", "program": "our DFT code", "energy_above_hull_meV_per_atom": 0, "magnetic_order_without_4f_moments": "none"}, "run_times": {"this_property": ["Our DFT code, r²SCAN single point with band energies, 2 runs (10 atoms, 54 k-points): 16 s (bands at 1 k-point) and 19 s (bands at 98 k-points) on 4 vCPUs (Intel Xeon).", "Our DFT code, r²SCAN single point with band energies, 4 runs (10 atoms, 54 k-points): from 6 s to 16 s (both of those: bands at 320 k-points) on 16 vCPUs, summing to 40 s.", "BoltzTraP2, band interpolation and Boltzmann transport (10 atoms, 4 bands, 593 irreducible k-points): 10 s on 4 vCPUs (AMD EPYC).", "Together these used 14 vCPU-minutes."]}}